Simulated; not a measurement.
{"formula": "Sr2CaAsN", "space_group": "Imma", "property": "band gap under pressure", "method": {"name": "r²SCAN+rVV10, from cells of slightly less and more volume with the shape and atoms relaxed, at 0 K", "program": "dft", "known_error": "In our tests of r²SCAN on nine mostly stiff crystals without moments, the gap's dE/d ln V was on average 1.0 eV from the measured one and its dE/dP 7 meV per GPa, though a soft crystal's error per GPa can be many times that."}, "caution": "Some of these results are doubtful; see the notes after them.", "values": {"gap_slope_with_pressure_meV_per_GPa": -3.3, "gap_slope_with_log_volume_eV": 0.19, "least_direct_gap_slope_with_log_volume_eV": 0.19, "hydrostatic_bulk_modulus_GPa": 57.5}, "structure": {"cell": {"a": 7.134, "b": 9.409, "c": 7.241}, "sites": [["Sr", "8g", 0.25, 0.0302, 0.25], ["Ca", "4e", 0, 0.25, 0.9323], ["As", "4e", 0, 0.25, 0.516], ["N", "4a", 0, 0, 0]], "relaxed_in": "r²SCAN+rVV10", "starting_structure": "a calculated one, made by putting other elements into a structure from the Materials Project or the Crystallography Open Database and relaxing it with the learned potential PET-OMat"}, "ground_state": {"method": "r²SCAN+rVV10", "program": "dft", "energy_above_hull_meV_per_atom": 16, "band_gap_eV": 0.69, "magnetic_order": "none"}, "notes_on_the_results": {"notes": ["With 2% less and more volume (steps of 0.02 in ln V), and the shape and atoms relaxed, the pressure changes by +1.20 and −1.10 GPa, which is a bulk modulus of 57.5 GPa. Each 1% of volume changes a by 0.38%, b by 0.34% and c by 0.27%.", "The r²SCAN+rVV10 gap changes by −7 meV when squeezed and by +1 meV when stretched, so dE/d ln V is 0.19 eV and dE/dP is −3.3 meV per GPa. The two sides differ, so that slope is rough.", "The gap stays direct, so the least direct gap has nearly the same slope.", "Its elastic constants didn't settle whether the structure is mechanically stable, and these results are for it with its symmetry kept.", "A slope of under 1 eV in the volume is within the method's error, so even its sign is unsure.", "The remaining notes are on the crystal's structure and ground state.", "At its size, the gap in r²SCAN+rVV10 is typically 20 to 40% too narrow, by our tests, and can be under half the real one."]}, "run_times": {"this_property": ["r²SCAN+rVV10 relaxation in a fixed cell, 6 runs (10 atoms, 192 k-points): from 10 s (2 steps) to 17 s (4 steps) on 16 vCPUs (AMD EPYC), summing to 73 s.", "r²SCAN+rVV10 single point with band energies, 3 runs (10 atoms, 108 k-points, bands at 37 k-points): 16 to 17 s each on 4 vCPUs (AMD EPYC), summing to 50 s.", "Together these used 23 vCPU-minutes."]}}